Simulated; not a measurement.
{"series": "P on O's site in In2O3, at each charge, as a scatterer of heat", "what_changes": "the charge", "about": "These values are gathered from the members' own records, and the series may have further members that aren't given here. A pair of members is compared in the methods that have both. The methods disagree on it if two put it in opposite orders, each by more than any stated margin, and it's otherwise too close to tell if one is within that margin. Signs are counted likewise. A percentage is null where the mean size is within the margin. Agreement between methods doesn't show that they're right.", "quantities": [{"quantity": "the thermal resistivity that 1e20 defects per cm³ add at 300 K, in m K/kW", "methods_and_checks": ["Each value is from VASP's force constants in that method, our T-matrix for one defect, and phono3py's Boltzmann equation, with our own sum over the three lowest branches. HSE06 and PBEsol take part of their force constants from r²SCAN, so the three aren't independent. Scattering by free carriers is left out, and for dopants that give them the measured added resistivity is typically four times r²SCAN's. For other impurities r²SCAN's is typically off by a factor of 1.6, either way. Both missed our pass mark of 1.5. Defects nearly always lower the conductivity, so the tally of signs says little here."], "members": [{"member": "a charge of +5", "note": "It's rough in r²SCAN and HSE06, for a reason that its own record gives. In r²SCAN the guest has moved 1.5 Å off the site of the O that it replaces, so it isn't a plain substitution, and is more like an interstitial beside a vacancy.", "r²SCAN": 119.0, "HSE06": 102.0}, {"member": "a charge of +3", "note": "In r²SCAN the guest has moved 1.7 Å off the site of the O that it replaces, so it isn't a plain substitution, and is more like an interstitial beside a vacancy.", "r²SCAN": 61.7, "HSE06": 54.7, "PBEsol": 77.3}, {"member": "a charge of +1", "note": "In r²SCAN the guest has moved 1.0 Å off the site of the O that it replaces, so it isn't a plain substitution.", "r²SCAN": 26.4, "HSE06": 21.9, "PBEsol": 30.3}], "agreement": {"all methods": {"on_each_member's_sign": {"agree": 3, "disagree": 0}, "on_each_pair's_order": {"agree": 3, "disagree": 0}}, "HSE06 against r²SCAN": {"on_each_member's_sign": {"agree": 3, "disagree": 0}, "on_each_pair's_order": {"agree": 3, "disagree": 0}, "mean_difference": -9.5, "mean_absolute_difference_as_percent_of_the_mean_size": 13.8, "mean_absolute_difference_in_changes_between_members_as_percent_of_their_mean_size": 13.5}, "PBEsol against r²SCAN": {"on_each_member's_sign": {"agree": 2, "disagree": 0}, "on_each_pair's_order": {"agree": 1, "disagree": 0}, "mean_difference": 9.75, "mean_absolute_difference_as_percent_of_the_mean_size": 22.1, "mean_absolute_difference_in_changes_between_members_as_percent_of_their_mean_size": 33.1}}}, {"quantity": "the fall in the conductivity, as a mean over directions, at 300 K with 1e20 defects per cm³, in per cent", "methods_and_checks": ["Each value is from VASP's force constants in that method, our T-matrix for one defect, and phono3py's Boltzmann equation, with our own sum over the three lowest branches. HSE06 and PBEsol take part of their force constants from r²SCAN, so the three aren't independent. Scattering by free carriers is left out, and for dopants that give them the measured added resistivity is typically four times r²SCAN's. For other impurities r²SCAN's is typically off by a factor of 1.6, either way. Both missed our pass mark of 1.5. Defects nearly always lower the conductivity, so the tally of signs says little here."], "members": [{"member": "a charge of +5", "note": "It's rough in r²SCAN and HSE06, for a reason that its own record gives. In r²SCAN the guest has moved 1.5 Å off the site of the O that it replaces, so it isn't a plain substitution, and is more like an interstitial beside a vacancy.", "r²SCAN": 60.6, "HSE06": 55.6}, {"member": "a charge of +3", "note": "In r²SCAN the guest has moved 1.7 Å off the site of the O that it replaces, so it isn't a plain substitution, and is more like an interstitial beside a vacancy.", "r²SCAN": 44.3, "HSE06": 40.2, "PBEsol": 48.5}, {"member": "a charge of +1", "note": "In r²SCAN the guest has moved 1.0 Å off the site of the O that it replaces, so it isn't a plain substitution.", "r²SCAN": 25.4, "HSE06": 21.2, "PBEsol": 27.0}], "agreement": {"margin": 1.0, "all methods": {"on_each_member's_sign": {"agree": 3, "disagree": 0}, "on_each_pair's_order": {"agree": 3, "disagree": 0}}, "HSE06 against r²SCAN": {"on_each_member's_sign": {"agree": 3, "disagree": 0}, "on_each_pair's_order": {"agree": 3, "disagree": 0}, "mean_difference": -4.43, "mean_absolute_difference_as_percent_of_the_mean_size": 10.2, "mean_absolute_difference_in_changes_between_members_as_percent_of_their_mean_size": 2.6}, "PBEsol against r²SCAN": {"on_each_member's_sign": {"agree": 2, "disagree": 0}, "on_each_pair's_order": {"agree": 1, "disagree": 0}, "mean_difference": 2.9, "mean_absolute_difference_as_percent_of_the_mean_size": 8.3, "mean_absolute_difference_in_changes_between_members_as_percent_of_their_mean_size": 13.8}}}, {"quantity": "the guest's mean stiffness against being moved alone, as a change in per cent from that of the atom that it replaces", "methods_and_checks": ["Each value is from VASP's force constants in that method, our T-matrix for one defect, and phono3py's Boltzmann equation, with our own sum over the three lowest branches. HSE06 and PBEsol take part of their force constants from r²SCAN, so the three aren't independent. Scattering by free carriers is left out, and for dopants that give them the measured added resistivity is typically four times r²SCAN's. For other impurities r²SCAN's is typically off by a factor of 1.6, either way. Both missed our pass mark of 1.5."], "members": [{"member": "a charge of +5", "note": "It's rough in r²SCAN and HSE06, for a reason that its own record gives. In r²SCAN the guest has moved 1.5 Å off the site of the O that it replaces, so it isn't a plain substitution, and is more like an interstitial beside a vacancy.", "r²SCAN": 229.0, "HSE06": 249.0}, {"member": "a charge of +3", "note": "In r²SCAN the guest has moved 1.7 Å off the site of the O that it replaces, so it isn't a plain substitution, and is more like an interstitial beside a vacancy.", "r²SCAN": 110.0, "HSE06": 122.0, "PBEsol": 107.0}, {"member": "a charge of +1", "note": "In r²SCAN the guest has moved 1.0 Å off the site of the O that it replaces, so it isn't a plain substitution.", "r²SCAN": 58.0, "HSE06": 64.0, "PBEsol": 57.0}], "agreement": {"margin": 2.0, "all methods": {"on_each_member's_sign": {"agree": 3, "disagree": 0}, "on_each_pair's_order": {"agree": 3, "disagree": 0}}, "HSE06 against r²SCAN": {"on_each_member's_sign": {"agree": 3, "disagree": 0}, "on_each_pair's_order": {"agree": 3, "disagree": 0}, "mean_difference": 12.7, "mean_absolute_difference_as_percent_of_the_mean_size": 9.6, "mean_absolute_difference_in_changes_between_members_as_percent_of_their_mean_size": 8.2}, "PBEsol against r²SCAN": {"on_each_member's_sign": {"agree": 2, "disagree": 0}, "on_each_pair's_order": {"agree": 1, "disagree": 0}, "mean_difference": -2.0, "mean_absolute_difference_as_percent_of_the_mean_size": 2.4, "mean_absolute_difference_in_changes_between_members_as_percent_of_their_mean_size": 3.8}}}]}